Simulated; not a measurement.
{"formula": "K4Nb2OS10", "space_group": "Pca2_1", "property": "orbital make-up of the electronic states", "method": {"name": "r²SCAN+rVV10, with Löwdin's projections of the states", "program": "our DFT code", "known_error": "In our tests on 61 crystals, our DFT code and VASP agreed within 0.05 eV on a centre and 1 point on a share nine times in ten, but another choice of orbitals often changes a share by 10 to 60% of itself, and typically moves a centre by 0.1 eV, or by 0.3 for an early metal's d and 0.7 for a metal's p."}, "notes": ["Our DFT code projects the states on free atoms' orbitals, made orthogonal by Löwdin's method, and our own script averages over energy, so counts and shares are approximate.", "A shell's centre is the mean energy of the middle 80% of its filled states, over all its element's atoms, and its marks are the means around their 10% and 90% points. Its count includes its share of the bonds, so a formally empty shell has one too.", "What a shell has below the lowest energy that is counted, as in the 2s bands of N, O and F, is left out, so its count can be short.", "Energies are from the valence-band top, and states are counted down to −12 eV, or −17 for K 3p. A shell may have gaps between its marks, so its centre is a mean and needn't be a level. Weight in a distant band can pull a mark far out, and the centre too.", "The shares of the highest filled and the lowest empty state are means over any states that are degenerate with them. Those within 0.3 eV can differ, since a flatter band nearby can outweigh that state.", "The rest of the states lies in shells that aren't named, such as most elements' outer s, or in no orbital, as between the atoms. Most metals' empty p shells aren't projected on, so their neighbours' counts and shares take in part of that weight.", "The remaining notes are on the crystal's structure and ground state.", "The gap in r²SCAN+rVV10 is typically 20 to 30% too narrow, by our tests."], "structure": {"cell": {"a": 12.583, "b": 7.475, "c": 17.723}, "sites": [["K", "4a", 0.0576, 0.2099, 0], ["K", "4a", 0.1004, 0.1393, 0.3], ["K", "4a", 0.2387, 0.6588, 0.365], ["K", "4a", 0.2384, 0.8156, 0.1372], ["Nb", "4a", 0.0374, 0.2589, 0.7314], ["Nb", "4a", 0.1041, 0.2168, 0.5393], ["O", "4a", 0.0858, 0.7705, 0.2767], ["S", "4a", 0.0058, 0.0269, 0.6323], ["S", "4a", 0.0108, 0.5297, 0.1287], ["S", "4a", 0.0465, 0.4158, 0.4338], ["S", "4a", 0.0649, 0.5851, 0.7208], ["S", "4a", 0.0697, 0.7517, 0.9779], ["S", "4a", 0.1486, 0.0203, 0.7893], ["S", "4a", 0.1602, 0.2676, 0.8417], ["S", "4a", 0.1794, 0.9907, 0.474], ["S", "4a", 0.2342, 0.2522, 0.6451], ["S", "4a", 0.2454, 0.4341, 0.5573]], "relaxed_in": "r²SCAN+rVV10", "starting_structure": "a calculated one from the Materials Project"}, "values": {"filled_shells": {"K 3p": {"electrons_per_atom": 6.0, "centre_eV": -13.26, "lower_mark_eV": -13.7, "upper_mark_eV": -13.1}, "Nb 4d": {"electrons_per_atom": 3.6, "centre_eV": -3.36, "lower_mark_eV": -7.7, "upper_mark_eV": -1.6}, "O 2p": {"electrons_per_atom": 4.7, "centre_eV": -3.73, "lower_mark_eV": -4.6, "upper_mark_eV": -2.4}, "S 3p": {"electrons_per_atom": 4.4, "centre_eV": -2.7, "lower_mark_eV": -5.0, "upper_mark_eV": -0.4}}, "shares_within_0.3_eV_of_the_valence_band_top_percent": {"S 3p": 93, "Nb 4d": 2, "O 2p": 1, "the rest": 4}, "shares_within_0.3_eV_of_the_conduction_band_bottom_percent": {"Nb 4d": 51, "S 3p": 35, "O 2p": 1, "the rest": 12}, "shares_of_the_highest_filled_state_percent": {"S 3p": 94, "Nb 4d": 2, "O 2p": 1, "the rest": 3}, "shares_of_the_lowest_empty_state_percent": {"Nb 4d": 55, "S 3p": 29, "O 2p": 2, "the rest": 14}}, "ground_state": {"method": "r²SCAN+rVV10", "program": "our DFT code", "energy_above_hull_meV_per_atom": 6, "magnetic_order": "none"}, "notes_on_the_results": {"notes": ["The highest energy at which K 3p holds most of the states is −13.04 eV, and the next band begins 1.15 eV above that."]}, "run_times": {"this_property": ["Our DFT code, r²SCAN+rVV10 single point with density of states (68 atoms, 36 k-points, 160-point k-mesh for the density of states): 52 min on 16 vCPUs (Intel Xeon)."]}}